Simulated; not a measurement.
{"formula": "Sr2PtAg3", "space_group": "Cm", "property": "orbital make-up of the electronic states", "method": {"name": "r²SCAN, with Löwdin's projections of the states", "program": "our DFT code", "known_error": "In our tests on 61 crystals, our DFT code and VASP agreed within 0.05 eV on a centre and 1 point on a share nine times in ten, but another choice of orbitals often changes a share by 10 to 60% of itself, and typically moves a centre by 0.1 eV, or by 0.3 for an early metal's d and 0.7 for a metal's p."}, "notes": ["Our DFT code projects the states on free atoms' orbitals, made orthogonal by Löwdin's method, and our own script averages over energy, so counts and shares are approximate.", "A shell's centre is the mean energy of the middle 80% of its filled states, over all its element's atoms, and its marks are the means around their 10% and 90% points. Its count includes its share of the bonds, so a formally empty shell has one too.", "Energies are from the Fermi level, and states are counted down to −12 eV. A shell may have gaps between its marks, so its centre is a mean and needn't be a level. Weight in a distant band can pull a mark far out, and the centre too.", "Densities of states are of both spins, and are converged to about 5%, except beside narrow peaks and in dips. Those at the Fermi level are averaged over about 0.1 eV, so beside a steep edge they take in its tail.", "The empty d shell of Sr is projected on for the shares, and not for the counts.", "The d shell of Sr is wide enough to take in part of the neighbours' states, so its weight at the Fermi level can be too high.", "These states are calculated without spin–orbit coupling, which would split Pt 5d."], "caution": "Some of these results are doubtful; see the notes after them.", "values": {"filled_shells": {"Pt 5d": {"electrons_per_atom": 9.5, "centre_eV": -2.27, "lower_mark_eV": -4.1, "upper_mark_eV": -1.5}, "Ag 4d": {"electrons_per_atom": 9.9, "centre_eV": -4.83, "lower_mark_eV": -5.5, "upper_mark_eV": -3.7}}, "states_at_the_fermi_level_per_eV_per_atom": 0.32, "mean_states_per_eV_per_atom_in_ranges_from_the_fermi_level": {"−1.5 to 0 eV": 0.34, "−0.3 to 0 eV": 0.35, "0 to 0.3 eV": 0.28, "0 to 1.5 eV": 0.45}, "shares_at_the_fermi_level_percent": {"Sr 4d": 37, "Pt 5d": 10, "Ag 4d": 5, "the rest": 48}, "states_at_the_fermi_level_per_eV_per_atom_of_its_element": {"Sr 4d": 0.35, "Pt 5d": 0.19, "Ag 4d": 0.029}}, "structure": {"cell": {"a": 10.955, "b": 4.67, "c": 7.592, "beta": 131.32}, "sites": [["Sr", "2a", 0, 0, 0], ["Sr", "2a", 0.0974, 0, 0.6043], ["Pt", "2a", 0.3935, 0, 0.6084], ["Ag", "2a", 0.3889, 0, 0.217], ["Ag", "2a", 0.7096, 0, 0.0157], ["Ag", "2a", 0.7163, 0, 0.4109]], "relaxed_in": "r²SCAN", "starting_structure": "a calculated one from the Alexandria database"}, "ground_state": {"method": "r²SCAN", "program": "our DFT code", "energy_above_hull_meV_per_atom": 37, "magnetic_order": "none"}, "notes_on_the_results": {"notes": ["Within 1.5 eV of the Fermi level the density of states, per eV and atom and averaged over about 0.1 eV, is highest (0.66) at +1.15 eV. Within 1.5 eV of the Fermi level it is lowest (0.27) at +0.15 eV.", "The rest of the states lies in shells that aren't named, such as most elements' outer s, or in no orbital, as between the atoms. At the Fermi level it is so large that the named shells are a poor description. Most metals' empty p shells aren't projected on, so their neighbours' counts and shares take in part of that weight."]}, "run_times": {"this_property": ["Our DFT code, r²SCAN single point with density of states, 2 runs (6 atoms, 9×9×9 k-mesh, 16×16×16 k-mesh for the density of states): 57 s to 1.8 min each on 16 vCPUs.", "Of these, the runs added for the analysis of the shells (methods run: r²SCAN) used 15 vCPU-minutes.", "Of these, the runs added for the analysis of the Fermi level (methods run: r²SCAN) used 29 vCPU-minutes.", "A calculation may also rest on runs that weren't added for it."]}}